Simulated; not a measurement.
{"formula": "NaPb2IrO6", "space_group": "R3", "property": "Mössbauer parameters", "of": {"nucleus": "193Ir"}, "method": {"name": "r²SCAN", "program": "dft", "known_error": "These runs use the DFT code's usual PAW data, as the ground state did."}, "notes": ["The hyperfine field rests on the calculated magnetic order, leaves out its orbital and dipolar parts, which can be as large, and isn't given as a value. It has hardly been tested at this nucleus, and may be several times off.", "Spin–orbit coupling is left out, which can move the gradients at and beside Pb and Ir. In our tests it moved some heavy elements' by next to nothing, and Bi's in Bi₂Se₃ by over half.", "The gradients are those of the magnetic state, whose order, uneven filling of the orbitals or slight distortion can give a site a gradient or an asymmetry that the structure's symmetry forbids.", "The gradient at Ir depends on how its open d shell is filled, which spin–orbit coupling, left out here, can change. In our tests on four salts of Fe with nearly degenerate d orbitals, the splittings were mostly 1.6 to 3 times too large.", "The line was fitted to shifts from −2.26 to +0.26 mm/s, so one outside that range may be further off.", "The remaining notes are on the crystal's structure and ground state.", "Without a U, r²SCAN can turn an insulating oxide or halide with moments into a metal.", "The magnetic orders were compared without spin–orbit coupling, which is strong on Ir, and can change which is lowest.", "r²SCAN can give a metal moments that are too large, or that the real one lacks, and can choose the wrong order."], "structure": {"cell": {"a": 5.673, "c": 14.799}, "sites": [["Na", "3a", 0, 0, 0], ["Pb", "3a", 0, 0, 0.2151], ["Pb", "3a", 0, 0, 0.7314], ["Ir", "3a", 0, 0, 0.5153], ["O", "9b", 0.0228, 0.7412, 0.5957], ["O", "9b", 0.0783, 0.3528, 0.1118]], "relaxed_in": "r²SCAN", "starting_structure": "a calculated one from the Alexandria database"}, "values": {"sites": {"Ir": {"isomer_shift_mm_per_s": 0.37, "quadrupole_splitting_mm_per_s": -0.67, "Vzz_1e21_V_per_m2": -4.34, "asymmetry": 0, "Vzz_axis": "along c", "contact_hyperfine_field_T": null}}}, "ground_state": {"method": "r²SCAN", "program": "dft", "energy_above_hull_meV_per_atom": 38, "magnetic_order": "antiferromagnetic"}, "notes_on_the_results": {"notes": ["The parameters are for atoms at rest. Velocities are for the γ ray of 73 keV. The splitting has the sign of eQVzz, for the ground level's tabulated quadrupole moment Q of +751 mb (Stone, IAEA, INDC(NDS)-0833, 2021).", "At Ir the calculation gives a contact hyperfine field of size 41.3 T.", "By Löwdin's projections in the DFT code, Ir's d orbitals hold 6.70 electrons, and dxy + dx²−y² − (dxz + dyz)/2 − dz² is −0.07, with z along the axis of Vzz. These counts move charge from anions to cations, so they compare only between sites with like neighbours, and to about 0.03 electron. A positive imbalance makes Vzz more positive, but uneven p orbitals, which aren't counted, often outweigh it.", "The isomer shift is against Ir metal, from the density at the nucleus by a straight line that is fitted to the measured shifts of 7 sites. So few sites make the known error itself unsure, and five of them are complex ions, which we calculated in salts of our own choice.", "The remaining notes are on the crystal's structure and ground state.", "Another structure of this formula, one built by analogy with a form of NaSr₂IrO₆, in space group P2_1/c, lies 14 meV per atom below the crystal.", "Spin–orbit coupling takes the ground state's density of states at the Fermi level from 0.23 to 0.37 per eV per atom."]}, "run_times": {"this_property": ["r²SCAN single point with electric field gradients (20 atoms, 864 k-points, spin-polarised): 2.1 min on 16 vCPUs (Intel Xeon).", "r²SCAN single point with electric field gradients on a coarser k-mesh as a check (20 atoms, 392 k-points, spin-polarised): 86 s on 16 vCPUs (Intel Xeon).", "r²SCAN single point (20 atoms, 392 k-points, spin-polarised): 1.7 min on 16 vCPUs (Intel Xeon).", "Together these used 85 vCPU-minutes."]}}